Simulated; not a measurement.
{"formula": "CrO2", "space_group": "P4_2/mnm", "property": "sound speeds, the Debye temperature, and rough estimates of the thermal conductivity", "method": {"name": "Christoffel's equation for sound, starting from the crystal as relaxed in PBE+D3", "program": "dft", "run_in": "PBE+D3", "by_quantity": ["Debye temperature, longitudinal speed of sound, transverse speed of sound: PBE+D3, from the elastic constants"], "in_general": "The elastic constants, from strained cells in the ground state's own method, give the speeds and the Debye temperature. Cahill's model gives the conductivity of a glass, and Slack's formula a rough one for the crystal, with no scattering calculated and the anharmonicity guessed from Poisson's ratio. In our test on 51 measured crystals, with r²SCAN's elastic constants, Slack's was typically off by a factor of 2.6, either way. The ground state's own program gives the stresses. Our own scripts fit the elastic constants to them, and apply the published formulas.", "caveats": ["The ground state's runs didn't search the filling of the open d or f shell, so a state of lower energy, perhaps with a gap, may have been missed."]}, "structure": {"cell": {"a": 4.42, "c": 2.913}, "sites": [["Cr", "2a", 0, 0, 0], ["O", "4f", 0.3032, 0.3032, 0]], "relaxed_in": "PBE+D3", "starting_structure": "a measured one from the Crystallography Open Database"}, "values": {"longitudinal_sound_speed_of_a_polycrystal_in_km/s": 9.02, "shear_sound_speed_of_a_polycrystal_in_km/s": 4.89, "Debye_mean_of_the_sound_speeds_in_km/s": 5.35, "highest_sound_speed_in_any_direction_in_km/s": 10.02, "lowest_sound_speed_in_any_direction_in_km/s": 2.93, "acoustic_impedance_of_a_polycrystal_in_MRayl": 44.2, "Debye_temperature_from_the_elastic_constants_in_K": 753, "least_lattice_thermal_conductivity_at_300_K_by_Cahill's_model_in_W/(m_K)": 1.6, "lattice_thermal_conductivity_at_300_K_by_Slack's_formula_in_W/(m_K)": null}, "notes_on_the_results": {"notes": ["Sound, from the elastic constants by the DFT code's PBE+D3: in a polycrystal 9.02 km/s lengthwise and 4.89 in shear, from a bulk modulus of 242 GPa, a shear modulus of 117 GPa and a density of 4.90 g/cm³. Its acoustic impedance is 44.2 MRayl.", "The three waves' speeds in km/s are 7.86, 6.87 and 5.26 along a; 9.89, 5.26 and 5.26 along c. Over all directions they range from 2.93 to 10.02.", "Debye temperature: 753 K, from a mean speed of 5.35 km/s, which is over the single crystal's directions and weights the slowest waves most.", "Cahill's model gives 1.60 W/(m K) at 300 K for the conductivity that its lattice would have as a glass, which is roughly the least that it could have.", "In PBE+D3 it is a metal, whose electrons carry and scatter heat, so Slack's estimate is left out."]}, "run_times": {"this_calculation": ["PBE+D3 relaxation in a fixed cell for the elastic constants, 5 runs (6 atoms, 5,175 k-points, spin-polarised): from 16 s (2 steps) to 1.8 min (5 steps) on 16 vCPUs, summing to 3.8 min."]}}